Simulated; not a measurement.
{"formula": "Nb3SeI4Br3", "space_group": "P3m1", "property": "orbital make-up of the electronic states", "method": {"name": "r²SCAN+rVV10, with Löwdin's projections of the states", "program": "our DFT code", "known_error": "In our tests on 61 crystals, our DFT code and VASP agreed within 0.05 eV on a centre and 1 point on a share nine times in ten, but another choice of orbitals often changes a share by 10 to 60% of itself, and typically moves a centre by 0.1 eV, or by 0.3 for an early metal's d and 0.7 for a metal's p."}, "notes": ["Our DFT code projects the states on free atoms' orbitals, made orthogonal by Löwdin's method, and our own script averages over energy, so counts and shares are approximate.", "A shell's centre is the mean energy of the middle 80% of its filled states, over all its element's atoms, and its marks are the means around their 10% and 90% points. Its count includes its share of the bonds, so a formally empty shell has one too.", "Energies are from the valence-band top, and states are counted down to −17 eV. A shell may have gaps between its marks, so its centre is a mean and needn't be a level. Weight in a distant band can pull a mark far out, and the centre too.", "The shares of the highest filled and the lowest empty state are means over any states that are degenerate with them. Those within 0.3 eV can differ, since a flatter band nearby can outweigh that state.", "The rest of the states lies in shells that aren't named, such as most elements' outer s, or in no orbital, as between the atoms. Most metals' empty p shells aren't projected on, so their neighbours' counts and shares take in part of that weight.", "These states are calculated without spin–orbit coupling, which would split Br 4p, I 5p and Se 4p."], "caution": "The crystal's structure or ground state is in some doubt; see the notes after the results.", "values": {"filled_shells": {"Nb 4d": {"electrons_per_atom": 4.1, "centre_eV": -2.27, "lower_mark_eV": null, "upper_mark_eV": -0.1}, "Se 4p": {"electrons_per_atom": 4.2, "centre_eV": -2.8, "lower_mark_eV": -4.5, "upper_mark_eV": -1.1}, "I 5p": {"electrons_per_atom": 5.2, "centre_eV": -2.54, "lower_mark_eV": -4.5, "upper_mark_eV": -0.8}, "Br 4p": {"electrons_per_atom": 5.2, "centre_eV": -4.04, "lower_mark_eV": -5.2, "upper_mark_eV": -2.3}}, "shares_within_0.3_eV_of_the_valence_band_top_percent": {"Nb 4d": 78, "I 5p": 13, "Se 4p": 4, "Br 4p": 2, "the rest": 2}, "shares_within_0.3_eV_of_the_conduction_band_bottom_percent": {"Nb 4d": 70, "Br 4p": 18, "I 5p": 7, "Se 4p": 1, "the rest": 4}, "shares_of_the_highest_filled_state_percent": {"Nb 4d": 76, "I 5p": 14, "Se 4p": 4, "Br 4p": 2, "the rest": 3}, "shares_of_the_lowest_empty_state_percent": {"Nb 4d": 72, "Br 4p": 15, "I 5p": 7, "Se 4p": 1, "the rest": 5}}, "structure": {"cell": {"a": 7.47, "c": 6.621}, "sites": [["Nb", "3d", 0.1303, 0.8697, 0], ["Se", "1a", 0, 0, 0.2843], ["I", "1b", "1/3", "2/3", 0.7712], ["I", "3d", 0.5025, 0.4975, 0.2369], ["Br", "3d", 0.8353, 0.1647, 0.7474]], "relaxed_in": "r²SCAN+rVV10", "starting_structure": "a calculated one, made by putting other elements into a structure from the Materials Project or the Crystallography Open Database and relaxing it with the learned potential PET-OMat"}, "ground_state": {"method": "r²SCAN+rVV10", "program": "our DFT code", "energy_above_hull_meV_per_atom": 0, "magnetic_order": "none"}, "notes_on_the_results": {"notes": ["Part of Nb 4d lies far down, among the s bands, which pull its lower mark down to −6.9 eV, so that isn't given as a value.", "The remaining notes are on the crystal's structure and ground state.", "At its size, the gap in r²SCAN+rVV10 is typically 20 to 40% too narrow, by our tests, and can be under half the real one."]}, "run_times": {"this_property": ["Our DFT code, r²SCAN+rVV10 single point with density of states (11 atoms, 5×5×5 k-mesh, 9×9×9 k-mesh for the density of states): 63 s on 16 vCPUs (Intel Xeon)."]}}